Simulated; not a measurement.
{"formula": "Na2CaI2Br2", "space_group": "C2/m", "property": "electric field gradients and quadrupole couplings", "method": {"name": "r²SCAN+rVV10", "program": "dft", "known_error": "In our tests on 74 crystals, 83 quadrupole couplings of various elements lay typically 10% from the measured ones, and within 25% four times in five, though small ones can be far off."}, "notes": ["The gradients are for atoms at rest. Vzz is the tensor's principal value of largest size. A coupling is the size of eQVzz/h, for the isotope's tabulated quadrupole moment Q (Stone, IAEA, INDC(NDS)-0833, 2021).", "Spin–orbit coupling is left out, which can move the gradients at and beside I. In our tests it moved some heavy elements' by next to nothing, and Bi's in Bi₂Se₃ by over half.", "The remaining notes are on the crystal's structure and ground state.", "The gap of a halide in r²SCAN+rVV10 is typically 25 to 35% too narrow, by our tests.", "With spin–orbit coupling a gap in r²SCAN+rVV10 is usually too narrow, so it needn't be nearer the real one than the gap without."], "structure": {"cell": {"a": 15.323, "b": 4.287, "c": 7.672, "beta": 114.38}, "sites": [["Na", "4i", 0.2747, 0, 0.2789], ["Ca", "2a", 0, 0, 0], ["I", "4i", 0.1129, 0, 0.4318], ["Br", "4i", 0.3681, 0, 0.0098]], "relaxed_in": "r²SCAN+rVV10", "starting_structure": "a calculated one from the Alexandria database"}, "values": {"sites": {"Na": {"Vzz_1e21_V_per_m2": -0.25, "asymmetry": 0.32, "isotope": "23Na", "quadrupole_coupling_size_MHz": 0.637, "highest_NQR_line_MHz": 0.324}, "Ca": {"Vzz_1e21_V_per_m2": -1.65, "asymmetry": 0.31, "isotope": "43Ca", "quadrupole_coupling_size_MHz": 1.62, "highest_NQR_line_MHz": 0.345}, "I": {"Vzz_1e21_V_per_m2": 15.2, "asymmetry": 0.23, "isotope": "127I", "quadrupole_coupling_size_MHz": 253, "highest_NQR_line_MHz": 75.2}, "Br": {"Vzz_1e21_V_per_m2": -8.73, "asymmetry": 0.17, "Vzz_axis": "at 50° to its shortest bond (to Na)", "isotope": "79Br", "quadrupole_coupling_size_MHz": 65.1, "highest_NQR_line_MHz": 32.7}}}, "ground_state": {"method": "r²SCAN+rVV10", "program": "dft", "energy_above_hull_meV_per_atom": 57, "magnetic_order": "none"}, "notes_on_the_results": {"notes": ["By Löwdin's projections, Br's p orbital along the axis of Vzz holds 1.91 electrons, and the two across it 1.85 each on average. These counts move charge from anions to cations, so they compare only between sites with like neighbours, and to about 0.03 electron. In our tests an imbalance of under 0.2 electron followed the gradient poorly."]}, "run_times": {"this_property": ["r²SCAN+rVV10 single point with electric field gradients (7 atoms, 200 k-points): 24 s on 4 vCPUs (Intel Xeon).", "r²SCAN+rVV10 single point (7 atoms, 200 k-points): 32 s on 4 vCPUs (Intel Xeon).", "Together these used 3.7 vCPU-minutes."]}}